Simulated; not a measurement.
{"title": "A matched pair for the selective deposition of Mo: Mo(NtBu)₂(NMe₂)₂, with AcOH as the inhibitor, on Mo(110) and on SiO₂", "precursor": "Mo(NtBu)₂(NMe₂)₂ [bis(tert-butylimido)bis(dimethylamido)molybdenum]", "inhibitor": "AcOH [acetic acid]", "co-reactant": "H₂ [hydrogen]", "series": ["Selective deposition: each precursor, after AcOH [acetic acid], on two surfaces. The first is bare Mo(110), and the second is amorphous SiO₂ with 4.1 OH per nm²", "Selective deposition: Mo(NtBu)₂(NMe₂)₂ [bis(tert-butylimido)bis(dimethylamido)molybdenum], after each inhibitor, on two surfaces. The first is bare Mo(110), and the second is amorphous SiO₂ with 4.1 OH per nm²"], "method": "Plane-wave PAW DFT, on periodic slabs. Learned potentials quenched any glass and proposed the poses and paths, and r²SCAN+rVV10 refined the lowest, so it gives the structures, bond lengths and charges. The other functionals' energies are single points on those structures, with hybrids only where the slab has a gap. A lower pose or path may exist, and only a few sorts of first reaction were searched. On a layer those were up to three sorts at what is left of the surface, and one attack on the inhibitor.", "known_errors": "Such calculations failed our test of whether they predict a measured selectivity. A kinetic rule, which we fixed beforehand, turned their energies into a call of growth on one surface, on the other, or with no selectivity. It was right for 22 of 50 published cases (44%), where always saying “no selectivity” is right for 25. Of the 25 selective cases it got 6 and had 3 backwards, and it called 9 of the other 25 selective. Where all the functionals agreed it was right for 19 of 38. On 24 further cases it got 11, as does that same guess. This tests the slabs, the energies and that rule together, and says nothing of any one energy's accuracy. The simpler comparisons of rates that are given here weren't tested themselves, and neither they nor the methods' agreement should be read as a forecast of whether or where a film grows. Each surface is one small, ideal patch, which is taken to stay as it is. A rate is that of the most reactive site that was found, however scarce, so a face with few such sites can seem as reactive as one with many. Steps, grain boundaries, dirt, later reactions, the precursor's decomposition in the gas and the growth of nuclei are left out, so a ratio of first steps' rates isn't a film's selectivity. This method's transition states missed our check against measurements: r²SCAN+rVV10 put 18 of 19, mostly of small molecules on silicon and metals, lower against the gas than experiments do, and was off by 0.38 eV on average (76% of their mean size, or 3.7 decades in a rate at 250 °C), and rev-vdW-DF2 by 0.30 eV (59%). A second check judged r²SCAN+rVV10's mean errors by pass marks that we fixed beforehand. Its measurements are mostly of small molecules, and its desorptions mostly of weakly bound ones, near 200 K. The 55 free-energy barriers to desorption from metals were 22% off, mostly too high, which passes, but is no better than guessing one value for all (rev-vdW-DF2 was 30% off, mostly too low, and misses). Without Au and Ag r²SCAN+rVV10's error is 32%, which would miss. The 31 on bare oxides and graphite were 18% off, which passes (rev-vdW-DF2 was 29% off, and misses). The 20 prefactors of desorption were 1.5 decades off, mostly too high, which only just passes, but is no better than guessing one value for all. The 16 free-energy barriers to a first reaction on metals were 26% off, mostly too low, which misses (rev-vdW-DF2 was 26% off, mostly too low, and misses). The 14 free-energy barriers to a layer's decomposition on metals were 51% off, mostly too high, which misses, and is no better than guessing one value for all (rev-vdW-DF2 was 50% off, and misses). The worst was four times too high, in a perfect layer that left its fragments no free site, and 3 more layers gave no value. The 10 chances that a precursor reacts at a collision were 4.2 decades off, too high in 8, which misses, and is no better than guessing one value for all (rev-vdW-DF2 was 4.0 decades off, too high in 8, and misses). About half of those references are our estimates from the dose that saturates a face, whereas the calculation is for its best site. The 12 chances that H₂ or CH₄ reacts at a collision with a metal were 1.6 decades off, too high in 12, which passes (rev-vdW-DF2 was 1.0 decades off, too high in 10, and passes). The 43 full layers' densities were 27% off, which misses. On metals the outcome was right for 42 of 43 molecules that react on heating, and 18 of 27 that leave whole, which misses. Another 5 of its slowest cases hadn't ended. No rate was checked for a precursor of Mo, Ru or Hf, on a native oxide, or for any precursor on a layer. The SiO₂ slab isn't in its lowest form. The values here count from the slab as it was prepared, unless they say otherwise.", "definitions": "Energies are electronic ones, in eV, with no zero-point term. A binding energy, a top and a reaction energy count from the surface and the molecule apart, and are negative where they lie lower. A reaction's top is its highest saddle, or what stands in for one, and its products may lie higher still. Its barrier is that top above the whole molecule's bound state, as it's given. No barrier was searched between that state and the gas or a path's start, so the desorption barrier is taken as the binding's size. A reaction's values are those of the site where its path was followed, and its product may lie lower at another. A table of the fastest reaction's rates takes each method's own fastest at each temperature. But on a layer each reaction's way in from the gas was followed too, and gives the top where it's the harder step. A layer's loss counts from the intact layer, with any co-reactant apart. It's that of one of the better-held molecules, so a weaker one may go sooner, and the last ones later. A method that has no value for it is given r²SCAN+rVV10's in the fates. Those and the uptakes are a freshly dosed layer's, before any co-reactant. A star marks what is bound to the surface, and ·H a molecule or ligand that has taken up a hydrogen.", "rates": {"about": "Rates are by transition-state theory, from each named method's energies on r²SCAN+rVV10's structures, with a value for each temperature. The spread is the range of the methods' logarithms. rev-vdW-DF2 and optB88-vdW are close kin, so their agreement shows little. Gases are ideal, with their translation, rigid rotation, symmetry number and spin. Calculated vibrations are r²SCAN+rVV10's harmonic ones, of the whole molecule and of the surface's light atoms that it engages. A small imaginary one counts as real, and any under 50 cm⁻¹ is raised to that. Estimated vibrations come from a rule of ours, which turns a gas's rigid motions into soft vibrations and is fitted to calculated ones, so their prefactors are only typical ones. On 919 calculated states, most of them outside that fit, it misses the free energy's thermal part by 12% on average (about 13-fold in a rate at 280 °C), and by far more with bulky ligands, so it's shifted to match a like calculated state where there is one. For a bulky precursor that is bonded or reacting on an insulator's layer, that shift instead comes from fits of ours to how tightly its structure is held, made on about 4,000 calculated states. With each face left out in turn, they miss those states' thermal part by 5% on average (about threefold in a rate at 250 °C). They're less sure in the most crowded states, and at a top that is no saddle. On a conductor's layer the same fits are used, and are less sure, since they were made on insulators. They're corrected there by half of their mean miss on the clean face, for that precursor or else for others. Every site is taken to cover 0.2 nm², to match the calculated one, to ignore its neighbours and to trap each molecule that strikes it while it's empty. Desorption follows from that by detailed balance. “At once” marks a constant over kT/h, about 10¹³ s⁻¹, where this theory fails and no spread is given. A reaction's rate is how fast an unreacted site is converted for good, if that were its only reaction. A product can fall back until its by-product leaves, or until a further step uses it up, which is assumed to take a second. Only the time that a site spends unreacted is counted, so a rate can exceed that step's. A reaction with no barrier, whose product lies below the bound molecule, is taken straight from the gas, with no wait as that molecule, so its rate is an upper limit. A layer's group that leaves as a molecule counts as lost only once it's in the gas. An H atom that splits off an arriving molecule on a metal is assumed not to return. The rate includes the wait for a molecule, so it can't exceed the collisions, and methods that all reach that limit may still differ on the barrier. Tunnelling, other conformers and a weakly bound molecule's free gliding are left out, so the spread isn't the whole error. These are single steps on an ideal face, and not rates of growth.", "celsius": [150, 250, 350], "pressures_Pa": {"precursor": 10, "inhibitor": 100, "co-reactant": 100}}, "surfaces": {"Mo(110)": {"is": "bare Mo(110)", "work_function_eV": {"r²SCAN+rVV10": 4.75}}, "SiO₂": {"is": "amorphous SiO₂ with 4.1 OH per nm²", "note": "This is one patch of 1.5 nm² of one glass, whose sites differ from each other and from other patches'. It has strained small rings, and hollows about 5 Å deep.", "slab's_band_edges_from_the_vacuum_eV": {"r²SCAN+rVV10": {"highest_filled": -8.15, "lowest_empty": -1.93}, "HSE06-D3(BJ)": {"highest_filled": -9.09, "lowest_empty": -1.75}}}}, "precursor_on_the_clean_surfaces": {"Mo(110)": {"cell": "1.54 nm², 88 atoms before the gas, 3×3 k-points and 510 eV", "whole_molecule": {"held_by": "4 bonds between its N and the face's Mo and 4 bonds between its Mo and the face's Mo", "shortest_distances_Å": {"its N to the face's Mo": 1.97, "its Mo to the face's Mo": 2.65}, "its_most_stretched_bond": "Mo–N, by 18%", "bader_charge_of_the_bound_molecule_e": -1.7, "binding_energy_eV": {"r²SCAN+rVV10": -5.3, "rev-vdW-DF2": -4.66, "optB88-vdW": -4.65, "spread": "0.65 eV (12%)"}, "vibrations": "calculated", "desorption": {"log10_prefactor_per_second_at_250_C": 24.0, "log10_rate_constant_per_second": {"r²SCAN+rVV10": [-39.7, -27.5, -19.2], "rev-vdW-DF2": [-32.1, -21.3, -14.1], "optB88-vdW": [-31.9, -21.2, -14.0], "spread": [7.8, 6.3, 5.2]}}}, "fastest_reaction_by_r²SCAN+rVV10_at_250_C": {"equation": "Mo(NtBu)₂(NMe₂)₂ → Mo(NtBu)(NMe₂)₂* + NtBu*", "sort": "scission of its Mo–NtBu bond", "lengths_at_its_top_Å": {"Mo–N, parting": 3.67}, "bader_charge_of_the_gas's_atoms_at_its_end_e": -1.91, "reaction_energy_eV": {"r²SCAN+rVV10": -6.19, "rev-vdW-DF2": -5.48, "optB88-vdW": -5.5, "spread": "0.71 eV (11%)"}, "vibrations": "calculated", "log10_prefactor_per_second_at_250_C": 13.8}, "other_reactions": [{"equation": "Mo(NtBu)₂(NMe₂)₂ → Mo(NtBu)₂(NMe₂)* + NMe₂*", "doubts": ["Some of these results are doubtful; see the notes after them."], "r²SCAN+rVV10": {"reaction_energy_eV": -5.79}, "notes_on_the_results": {"doubts": ["Its reaction energy is that of a lower form of the product, to which no way was calculated."]}}, {"equation": "Mo(NtBu)₂(NMe₂)₂ → C₁₂H₂₉MoN₄* + H*, by C–H scission", "doubts": ["Some of these results are doubtful; see the notes after them."], "r²SCAN+rVV10": {"reaction_energy_eV": -6.25}, "notes_on_the_results": {"doubts": ["Another proposed path, which might be lower, came to nothing in DFT.", "Its reaction energy is that of a lower form of the product, to which no way was calculated."]}}]}, "SiO₂": {"cell": "1.45 nm², 101 atoms before the gas, 1×1 k-points and 540 eV", "whole_molecule": {"held_by": "2 hydrogen bonds between its N and the face's H", "shortest_distances_Å": {"its N to the face's H": 1.77}, "bader_charge_of_the_bound_molecule_e": 0.15, "binding_energy_eV": {"r²SCAN+rVV10": -1.36, "rev-vdW-DF2": -1.24, "optB88-vdW": -1.6, "HSE06-D3(BJ)": -1.43, "ωB97M-V": -1.3, "spread": "0.36 eV (26%)"}, "vibrations": "calculated", "desorption": {"log10_prefactor_per_second_at_250_C": 21.2, "log10_rate_constant_per_second": {"r²SCAN+rVV10": [6.0, 8.9, 10.9], "rev-vdW-DF2": [7.5, 10.1, 11.9], "optB88-vdW": [3.1, 6.6, 8.9], "HSE06-D3(BJ)": [5.2, 8.3, 10.3], "ωB97M-V": [6.7, 9.5, 11.4], "spread": [4.4, 3.5, 3.0]}}}, "fastest_reaction_by_r²SCAN+rVV10_at_250_C": {"equation": "O–H* + Mo(NtBu)₂(NMe₂)₂ → O–Mo(NtBu)₂(NMe₂)* + HNMe₂", "doubts": ["Some of these results are doubtful; see the notes after them."], "sort": "exchange of its NMe₂ with the face's O–H", "reaction_energy_with_the_by_product_in_the_gas_eV": {"r²SCAN+rVV10": -1.48, "rev-vdW-DF2": -1.34, "optB88-vdW": -1.65, "HSE06-D3(BJ)": -1.62, "ωB97M-V": -1.53, "spread": "0.31 eV (21%)"}, "desorption_barrier_of_the_by_product_eV": {"r²SCAN+rVV10": 0.76, "rev-vdW-DF2": 0.64, "optB88-vdW": 0.73, "HSE06-D3(BJ)": 0.6, "ωB97M-V": 0.75, "spread": "0.16 eV (21%)"}, "vibrations": "calculated", "notes_on_the_results": {"doubts": ["No barrier was found on the path to its product, so its rate is an upper limit."]}}, "other_reactions": [{"equation": "O–H* + Mo(NtBu)₂(NMe₂)₂ → O–Mo(NtBu)(NHtBu)(NMe₂)₂*", "doubts": ["Some of these results are doubtful; see the notes after them."], "r²SCAN+rVV10": {"reaction_energy_eV": -1.75}, "notes_on_the_results": {"doubts": ["At 250 °C its product mostly falls back.", "Another proposed path, which might be lower, came to nothing in DFT."]}}]}}, "inhibitor_on_the_clean_surfaces": {"Mo(110)": {"doubts": ["Some of these results are doubtful; see the notes after them."], "whole_molecule": {"held_by": "1 bond between its C and the face's Mo and 4 bonds between its O and the face's Mo", "shortest_distances_Å": {"its C to the face's Mo": 2.16, "its O to the face's Mo": 2.13}, "its_most_stretched_bond": "C–O, by 20%", "bader_charge_of_the_bound_molecule_e": -1.01, "binding_energy_eV": {"r²SCAN+rVV10": -1.94, "rev-vdW-DF2": -1.69, "optB88-vdW": -1.72, "spread": "0.25 eV (13%)"}, "vibrations": "calculated", "desorption": {"log10_prefactor_per_second_at_250_C": 18.7, "log10_rate_constant_per_second": {"r²SCAN+rVV10": [-4.0, 0.3, 3.3], "rev-vdW-DF2": [-1.0, 2.8, 5.3], "optB88-vdW": [-1.4, 2.5, 5.1], "spread": [3.0, 2.5, 2.0]}}}, "fastest_reaction_by_r²SCAN+rVV10_at_250_C": {"equation": "AcOH → C₂H₃O* + O* + H*, in which further bonds part too", "sort": "scission of its O–H bond", "lengths_at_its_top_Å": {"O–H, parting": 1.26}, "bader_charge_of_the_gas's_atoms_at_its_end_e": -2.68, "reaction_energy_eV": {"r²SCAN+rVV10": -4.46, "rev-vdW-DF2": -4.04, "optB88-vdW": -4.04, "spread": "0.42 eV (9%)"}, "vibrations": "calculated", "log10_prefactor_per_second_at_250_C": 13.1, "notes_on_the_results": {"doubts": ["Bonds other than its own changed too, and the energies include that."]}}, "other_reactions": [{"equation": "AcOH → C₂H₃O₂* + H*, by C–H scission", "doubts": ["Some of these results are doubtful; see the notes after them."], "r²SCAN+rVV10": {"reaction_energy_eV": -2.2}, "notes_on_the_results": {"doubts": ["Its reaction energy is that of a lower form of the product, to which no way was calculated."]}}], "notes_on_the_results": {"doubts": ["The bound molecule has a bond far longer than in the gas (C–O, by 20%), so it's only loosely called whole."]}}, "SiO₂": {"cell": "1.45 nm², 101 atoms before the gas, 1×1 k-points and 540 eV", "whole_molecule": {"held_by": "2 hydrogen bonds between its O and the face's H and 1 hydrogen bond between its H and the face's O", "shortest_distances_Å": {"its O to the face's H": 1.74, "its H to the face's O": 1.82}, "bader_charge_of_the_bound_molecule_e": 0.03, "binding_energy_eV": {"r²SCAN+rVV10": -1.1, "rev-vdW-DF2": -1.05, "optB88-vdW": -1.18, "HSE06-D3(BJ)": -1.12, "ωB97M-V": -1.06, "spread": "0.13 eV (12%)"}, "vibrations": "calculated", "desorption": {"log10_prefactor_per_second_at_250_C": 17.8, "log10_rate_constant_per_second": {"r²SCAN+rVV10": [5.9, 8.2, 9.7], "rev-vdW-DF2": [6.5, 8.7, 10.1], "optB88-vdW": [4.9, 7.4, 9.0], "HSE06-D3(BJ)": [5.7, 8.0, 9.6], "ωB97M-V": [6.4, 8.6, 10.0], "spread": [1.6, 1.3, 1.1]}}}, "fastest_reaction_by_r²SCAN+rVV10_at_250_C": {"equation": "OH* + AcOH → OAc* + H₂O", "sort": "condensation of its O–H with the face's O–H group", "lengths_at_its_top_Å": {"O–H, parting": 1.17, "Si–O, parting": 1.78, "H–O, forming": 1.22, "Si–O, forming": 1.84}, "reaction_energy_with_the_by_product_in_the_gas_eV": {"r²SCAN+rVV10": 0.02, "rev-vdW-DF2": 0.08, "optB88-vdW": -0.01, "HSE06-D3(BJ)": 0.03, "ωB97M-V": -0.02, "spread": "0.10 eV"}, "the_same_with_the_product_settled_to_a_lower_form_which_the_rates_do_not_use_eV": {"r²SCAN+rVV10": -0.14, "rev-vdW-DF2": -0.14, "optB88-vdW": -0.2, "HSE06-D3(BJ)": -0.17, "ωB97M-V": -0.16, "spread": "0.06 eV (43%)"}, "desorption_barrier_of_the_by_product_eV": {"r²SCAN+rVV10": 0.55, "rev-vdW-DF2": 0.53, "optB88-vdW": 0.59, "HSE06-D3(BJ)": 0.54, "ωB97M-V": 0.48, "spread": "0.11 eV (20%)"}, "vibrations": "calculated", "log10_prefactor_per_second_at_250_C": 12.2}, "other_reactions": [{"equation": "AcOH → OAc* + H*, by O–H scission, opening one of the face's Si–O bonds", "doubts": ["Its top is the highest structure on the lowest way through all that DFT's search calculated, and may be no true saddle.", "Some of these results are doubtful; see the notes after them."], "r²SCAN+rVV10": {"reaction_energy_eV": -0.92}, "notes_on_the_results": {"doubts": ["At 250 °C its product mostly falls back.", "Its top has no imaginary vibration among the atoms that were moved, so it's very flat, or needs more of the face to move."]}}]}}, "inhibitor_layers": {"Mo(110)": {"form": "a layer of C₂H₃O and O from AcOH, held by C–Mo and O–Mo bonds (AcOH → C₂H₃O* + O* + ½ H₂)", "doubts": ["Some of these results are doubtful; see the notes after them."], "molecules_in_the_cell": 6, "molecules_per_nm2": 3.9, "height_Å": 3.7, "bonds_to_the_face_of_its_largest_fragment": {"C–Mo": {"for_each_molecule": 2.8, "mean_Å": 2.27}, "O–Mo": {"for_each_molecule": 2.7, "mean_Å": 2.21}}, "share_of_the_face_hidden_from_above": 0.85, "widest_opening_from_above_Å": 1.7, "widest_opening_with_one_missing_Å": 2.7, "energy_of_adding_the_first_eV": {"r²SCAN+rVV10": -3.98, "rev-vdW-DF2": -3.7, "optB88-vdW": -3.73, "spread": "0.28 eV (7%)"}, "loss_by_heat": {"equation": "C₂H₃O* → CH₃* + CO*", "doubts": ["An acid's layer on a metal may also decompose by C–O or C–H scission, which wasn't searched, and so may go far sooner than this.", "Some of these results are doubtful; see the notes after them."], "vibrations": "calculated and estimated", "notes_on_the_results": {"doubts": ["By r²SCAN+rVV10 at 250 °C its product mostly falls back, so its rate of crossing is an upper limit on its decomposing by this path.", "In C₂H₃O* → CH₃* + CO* nothing was followed to the gas. Its products lie where the path ended, which may be far above their lowest places. So the molecule may decompose nearly as fast as it crosses that top."]}}, "loss_by_H₂": {"equation": "C₂H₃O* + H₂ → C₂H₄O + H*", "doubts": ["Some of these results are doubtful; see the notes after them."], "note": "In r²SCAN+rVV10 its top is crossed far faster than this, and the rate is set by the escape of what leaves.", "vibrations": "calculated", "notes_on_the_results": {"doubts": ["The layer is crowded, in that its weakest molecule gains 1.1 eV less than a lone one in r²SCAN+rVV10. Any one molecule's loss can relieve that, so a fast loss may only thin the layer."]}}, "notes_on_the_results": {"doubts": ["A lone molecule's first product reacted further as DFT relaxed it, and the layer is of what it became. In a crowded layer that might not happen."]}}, "SiO₂": {"form": "a layer of C₂H₃O₂ from AcOH, held by O–Si bonds, in place of some of the face's OH (AcOH + OH* → C₂H₃O₂* + H₂O)", "molecules_in_the_cell": 5, "molecules_per_nm2": 3.4, "height_Å": 2.2, "bonds_to_the_face": {"O–Si": {"for_each_molecule": 1.0, "mean_Å": 1.65}}, "hydrogen_bonds": {"the face's O–H to its O": {"for_each_molecule": 0.2, "mean_Å": 1.73}}, "share_of_the_face_hidden_from_above": 0.6, "widest_opening_from_above_Å": 4.5, "widest_opening_with_one_missing_Å": 7.0, "face's_protons_left_in_the_cell": {"O–H": 1}, "energy_of_adding_the_first_eV": {"r²SCAN+rVV10": -0.14, "rev-vdW-DF2": -0.14, "optB88-vdW": -0.2, "HSE06-D3(BJ)": -0.17, "ωB97M-V": -0.16, "spread": "0.06 eV (43%)"}, "loss_by_heat": {"equation": "C₂H₃O₂* + H* → AcOH", "doubts": ["Some of these results are doubtful; see the notes after them."], "reaction_energy_with_the_by_product_in_the_gas_eV": {"r²SCAN+rVV10": 1.58, "rev-vdW-DF2": 1.35, "optB88-vdW": 1.54, "HSE06-D3(BJ)": 1.57, "ωB97M-V": 1.6, "spread": "0.25 eV (16%)"}, "vibrations": "calculated", "notes_on_the_results": {"doubts": ["The step C₂H₃O₂* + H* → AcOH uses up a cell's 1 remaining acidic H, so by itself it can take at most 1 of its 5 molecules, and only thins the layer.", "The layer is crowded, in that its weakest molecule gains 0.3 eV less than a lone one in r²SCAN+rVV10. Any one molecule's loss can relieve that, so a fast loss may only thin the layer."]}}, "loss_by_H₂": {"equation": "C₂H₃O₂* + H₂ → AcOH + H*", "doubts": ["Some of these results are doubtful; see the notes after them."], "vibrations": "calculated", "notes_on_the_results": {"doubts": ["The layer is crowded, in that its weakest molecule gains 0.3 eV less than a lone one in r²SCAN+rVV10. Any one molecule's loss can relieve that, so a fast loss may only thin the layer."]}}}}, "precursor_on_a_full_layer": {"Mo(110)": {"note": "These take the layer as given, though r²SCAN+rVV10 doesn't show it to stay at 250 or 350 °C.", "cell": "1.54 nm², with 130 atoms in the slab and its layer, 2×2 k-points and a cutoff of 540 eV", "not_searched": ["The clean face's reaction Mo(NtBu)₂(NMe₂)₂ → C₁₂H₂₉MoN₄* + H*, by C–H scission wasn't searched here."], "whole_molecule": {"held_by": "no bond or hydrogen bond, going by distances", "shortest_distances_Å": {"its N to an inhibitor's H": 2.47}, "height_of_its_Mo_above_the_undisturbed_layer's_highest_heavy_atom_Å": 3.0, "bader_charge_of_the_bound_molecule_e": 0.03, "binding_energy_eV": {"r²SCAN+rVV10": -1.02, "rev-vdW-DF2": -0.83, "optB88-vdW": -1.21, "spread": "0.38 eV (37%)"}, "vibrations": "estimated", "desorption": {"log10_prefactor_per_second_at_250_C": 19.7, "log10_rate_constant_per_second": {"r²SCAN+rVV10": [8.9, 11.0, 12.4], "rev-vdW-DF2": [11.2, 12.8, "at once"], "optB88-vdW": [6.6, 9.1, 10.8], "spread": [4.6, 3.7, null]}}}, "fastest_reaction_by_r²SCAN+rVV10_at_250_C": {"equation": "Mo(NtBu)₂(NMe₂)₂ → Mo(NtBu)(NMe₂)₂* + NtBu*", "doubts": ["Some of these results are doubtful; see the notes after them."], "sort": "scission of its Mo–NtBu bond", "lengths_at_its_top_Å": {"Mo–N, parting": 2.73}, "reaction_energy_eV": {"r²SCAN+rVV10": -0.96, "rev-vdW-DF2": -0.45, "optB88-vdW": -0.95, "spread": "0.51 eV (53%)"}, "vibrations": "estimated", "log10_prefactor_per_second_at_250_C": 7.5, "notes_on_the_results": {"doubts": ["Its saddle wasn't followed down to the reactants and the products.", "The search moved inhibitors by up to 3.2 Å across the face, and the energies include that. No barrier to those moves was calculated, so the layer may block more than this shows."]}}, "other_reactions": [{"equation": "[O]* + Mo(NtBu)₂(NMe₂)₂ → NMe₂* + [O]Mo(NtBu)₂(NMe₂), where the inhibitor's group is in square brackets", "doubts": ["What leaves is a radical, with one unpaired electron.", "Some of these results are doubtful; see the notes after them."], "r²SCAN+rVV10": {"reaction_energy_with_the_by_product_in_the_gas_eV": 2.41}, "notes_on_the_results": {"doubts": ["It rises to its products, with no saddle.", "The surface without what leaves was built afresh from the undisturbed layer, which gave a lower form than the search's own. No path to that form was searched.", "In the learned potential its products didn't keep the equation's bonds while they lay together on the surface, so only their energy apart is given."]}}]}, "SiO₂": {"note": "These take the layer as given, though r²SCAN+rVV10 doesn't show it to stay at 150 or 250 or 350 °C.", "cell": "1.45 nm², with 126 atoms in the slab and its layer, 1×1 k-points and a cutoff of 540 eV", "not_searched": ["The clean face's reaction O–H* + Mo(NtBu)₂(NMe₂)₂ → O–Mo(NtBu)(NHtBu)(NMe₂)₂* wasn't searched here."], "whole_molecule": {"held_by": "no bond or hydrogen bond, going by distances", "shortest_distances_Å": {"its N to an inhibitor's H": 2.47}, "height_of_its_Mo_above_the_undisturbed_layer's_highest_heavy_atom_Å": 2.1, "bader_charge_of_the_bound_molecule_e": 0.04, "binding_energy_eV": {"r²SCAN+rVV10": -0.88, "rev-vdW-DF2": -0.77, "optB88-vdW": -1.18, "HSE06-D3(BJ)": -0.93, "ωB97M-V": -0.97, "spread": "0.41 eV (47%)"}, "vibrations": "estimated", "desorption": {"log10_prefactor_per_second_at_250_C": 19.7, "log10_rate_constant_per_second": {"r²SCAN+rVV10": [10.6, 12.3, "at once"], "rev-vdW-DF2": [11.8, "at once", "at once"], "optB88-vdW": [7.0, 9.4, 11.1], "HSE06-D3(BJ)": [10.0, 11.9, 13.1], "ωB97M-V": [9.5, 11.4, 12.7], "spread": [4.8, null, null]}}}}}, "precursor_on_a_layer_with_one_molecule_missing": {"SiO₂": {"note": "These take the layer as given, though r²SCAN+rVV10 doesn't show it to stay at 150 or 250 or 350 °C.", "cell": "1.45 nm², with 121 atoms in the slab and its layer, 1×1 k-points and a cutoff of 540 eV", "not_searched": ["The clean face's reaction O–H* + Mo(NtBu)₂(NMe₂)₂ → O–Mo(NtBu)(NHtBu)(NMe₂)₂* wasn't searched here."], "whole_molecule": {"held_by": "no bond or hydrogen bond, going by distances", "shortest_distances_Å": {"its H to the face's Si": 3.05}, "height_of_its_Mo_above_the_undisturbed_layer's_highest_heavy_atom_Å": 0.0, "bader_charge_of_the_bound_molecule_e": 0.04, "binding_energy_eV": {"r²SCAN+rVV10": -0.95, "rev-vdW-DF2": -0.81, "optB88-vdW": -1.3, "HSE06-D3(BJ)": -1.03, "ωB97M-V": -1.06, "spread": "0.49 eV (52%)"}, "vibrations": "estimated", "desorption": {"log10_prefactor_per_second_at_250_C": 19.7, "log10_rate_constant_per_second": {"r²SCAN+rVV10": [9.7, 11.6, 12.9], "rev-vdW-DF2": [11.3, 13.0, "at once"], "optB88-vdW": [5.6, 8.3, 10.1], "HSE06-D3(BJ)": [8.8, 10.9, 12.3], "ωB97M-V": [8.4, 10.6, 12.0], "spread": [5.7, 4.7, null]}}}, "other_reactions": [{"equation": "[C₂H₃O₂]* + Mo(NtBu)₂(NMe₂)₂ → NMe₂* + [C₂H₃O₂]Mo(NtBu)₂(NMe₂), where the inhibitor's group is in square brackets", "doubts": ["Some of these results are doubtful; see the notes after them."], "r²SCAN+rVV10": {"reaction_energy_with_the_by_product_in_the_gas_eV": -0.24}, "notes_on_the_results": {"doubts": ["Its saddle wasn't followed down to the reactants and the products.", "The surface without what leaves was built afresh from the undisturbed layer, which gave a lower form than the search's own. No path to that form was searched."]}}]}}}